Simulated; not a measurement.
{"formula": "MgMnIn4S8", "space_group": "R3m", "property": "phonon spectrum", "method": {"name": "harmonic phonons by finite displacements in r²SCAN", "program": "The DFT code for the forces and phonopy 4.13 for the interpolation, with our own scripts for the force constants and sums", "known_error": "In our tests of r²SCAN on magnetic insulators, mostly with a U, the highest optical frequency at Γ, without any longitudinal shift, was typically 1% from the measured one and at worst 35% (17 crystals), and the entropy, which lacks the spins' part, up to 22% too low (4)."}, "notes": ["The force constants are from frozen waves at 6 distinct wavevectors, on a superlattice that is at least 15 Å across.", "Its magnetic state has less symmetry than its space group, as has any distortion that comes with it, which can split modes, and where it makes two kinds of one named point, the softer is listed.", "The sums over the modes are given whether or not the crystal survives to each temperature, and leave out anharmonicity, thermal expansion and the spins' part.", "An instability between the calculated wavevectors could be missed, as could a weak one to a uniform strain.", "The Debye temperature is that of a Debye spectrum with the same mean frequency, and can lie far from the usual one, which rests on the sound waves.", "The dispersion's lines are in the reciprocal axes of the conventional cell, and run from Γ up to the wave that doubles the primitive cell. A point with * is interpolated, which is least sure for the lowest branches, and can make a real mode imaginary. The moments make some equivalent directions unlike. Each line is only one of those, and its indices don't say which. Without the LO–TO splitting, its longitudinal modes may be too low at ζ = 0, and any interpolated point is less sure.", "Wavevectors q are in the reciprocal axes of the conventional cell.", "The remaining notes are on the crystal's structure and ground state.", "r²SCAN can choose the wrong magnetic order, or give one to a crystal that really has none."], "caution": "Some of these results are doubtful; see the notes after them.", "structure": {"cell": {"a": 7.652, "c": 18.526}, "sites": [["Mg", "3a", 0, 0, 0], ["Mn", "3a", 0, 0, 0.3753], ["In", "3a", 0, 0, 0.7607], ["In", "9b", 0.1625, 0.8375, 0.2144], ["S", "3a", 0, 0, 0.1342], ["S", "3a", 0, 0, 0.6238], ["S", "9b", 0.1525, 0.8475, 0.4642], ["S", "9b", 0.1768, 0.8232, 0.9613]], "relaxed_in": "r²SCAN", "starting_structure": "a calculated one from the Alexandria database"}, "values": {"has_imaginary_modes": false, "highest_frequency_cm-1": 387, "optical_frequencies_at_gamma_cm-1": [54, 57, 57, 80, 80, 86, 90, 90, 125, 125, 136, 171, 172, 175, 181, 181, 194, 206, 207, 207, 217, 217, 222, 235, 235, 235, 240, 262, 263, 272, 272, 280, 298, 298, 317, 341, 341, 348, 357], "frequencies_at_zone_boundary_cm-1": {"q = (0, 0, 3/2)": [44, 44, 53, 64, 64, 73, 73, 92, 94, 94, 111, 140, 141, 142, 159, 182, 182, 193, 193, 194, 211, 211, 212, 212, 214, 225, 236, 236, 246, 253, 255, 255, 275, 275, 295, 295, 310, 333, 339, 339, 351, 373], "q = (1/2, 0, 1/2)": [45, 46, 54, 54, 58, 77, 85, 93, 95, 98, 116, 133, 139, 140, 162, 172, 179, 191, 201, 203, 206, 208, 215, 217, 221, 226, 228, 235, 244, 256, 257, 258, 270, 271, 280, 295, 318, 322, 337, 339, 354, 386], "q = (0, 1/2, 1)": [55, 56, 65, 68, 70, 86, 86, 98, 101, 105, 110, 119, 129, 140, 156, 173, 181, 193, 200, 201, 206, 212, 215, 217, 222, 234, 241, 242, 249, 257, 259, 266, 268, 269, 282, 292, 317, 321, 326, 337, 355, 387]}, "dispersion_cm-1": {"(ζ, 0, 0)": {"ζ = 0": [0, 0, 0, 54, 57, 57, 80, 80, 86, 90, 90, 125, 125, 136, 171, 172, 175, 181, 181, 194, 206, 207, 207, 217, 217, 222, 235, 235, 235, 240, 262, 263, 272, 272, 280, 298, 298, 317, 341, 341, 348, 357], "ζ = 3/4*": [33, 58, 59, 64, 66, 75, 81, 87, 96, 100, 108, 126, 139, 139, 165, 181, 184, 190, 195, 197, 205, 206, 213, 213, 222, 229, 232, 237, 248, 252, 256, 260, 271, 271, 289, 294, 313, 325, 335, 339, 352, 379], "ζ = 3/2": [55, 56, 65, 68, 70, 86, 86, 98, 101, 105, 110, 119, 129, 140, 156, 173, 181, 193, 200, 201, 206, 212, 215, 217, 222, 234, 241, 242, 249, 257, 259, 266, 268, 269, 282, 292, 317, 321, 326, 337, 355, 387]}, "(ζ, ζ, 0)": {"ζ = 0": [0, 0, 0, 54, 57, 57, 80, 80, 86, 90, 90, 125, 125, 136, 171, 172, 175, 181, 181, 194, 206, 207, 207, 217, 217, 222, 235, 235, 235, 240, 262, 263, 272, 272, 280, 298, 298, 317, 341, 341, 348, 357], "ζ = 1/3*": [48, 60, 62, 68, 73, 79, 83, 89, 100, 104, 115, 123, 136, 142, 156, 173, 192, 196, 198, 200, 204, 206, 212, 216, 219, 225, 240, 244, 248, 254, 259, 264, 268, 269, 280, 296, 318, 320, 331, 340, 357, 386], "ζ = 1/2": [55, 56, 65, 68, 70, 86, 86, 98, 101, 105, 110, 119, 129, 140, 156, 173, 181, 193, 200, 201, 206, 212, 215, 217, 222, 234, 241, 242, 249, 257, 259, 266, 268, 269, 282, 292, 317, 321, 326, 337, 355, 387]}, "(0, 0, ζ)": {"ζ = 0": [0, 0, 0, 54, 57, 57, 80, 80, 86, 90, 90, 125, 125, 136, 171, 172, 175, 181, 181, 194, 206, 207, 207, 217, 217, 222, 235, 235, 235, 240, 262, 263, 272, 272, 280, 298, 298, 317, 341, 341, 348, 357], "ζ = 3/4*": [24, 24, 54, 62, 62, 68, 78, 78, 91, 91, 97, 133, 133, 136, 180, 180, 180, 183, 187, 187, 205, 205, 216, 216, 216, 231, 232, 234, 234, 248, 260, 260, 273, 273, 294, 297, 297, 322, 340, 340, 350, 366], "ζ = 3/2": [44, 44, 53, 64, 64, 73, 73, 92, 94, 94, 111, 140, 141, 142, 159, 182, 182, 193, 193, 194, 211, 211, 212, 212, 214, 225, 236, 236, 246, 253, 255, 255, 275, 275, 295, 295, 310, 333, 339, 339, 351, 373]}}, "density_of_states": {"bin_width_cm-1": 20, "percent_of_modes": [0, 1, 6, 7, 9, 3, 6, 3, 4, 7, 13, 7, 8, 7, 5, 3, 6, 3, 1, 2]}, "mean_frequency_cm-1": 197, "mean_frequency_by_element_cm-1": {"Mg": 248, "Mn": 140, "In": 118, "S": 238}, "debye_temperature_of_the_mean_frequency_K": 378, "widest_gap_cm-1": 8, "branch_groups": [{"branches": 14, "range_cm-1": [0, 144], "kinetic_energy_percent": {"In": 67, "S": 17, "Mn": 13}}, {"branches": 26, "range_cm-1": [152, 341], "kinetic_energy_percent": {"S": 77, "In": 10}}, {"branches": 2, "range_cm-1": [348, 387], "kinetic_energy_percent": {"S": 83, "Mg": 14}}], "zero_point_energy_meV_per_atom": 36.7, "vibrational_free_energy_meV_per_atom": {"50 K": 36, "100 K": 33, "200 K": 16, "298 K": -11, "600 K": -137, "1000 K": -362}, "vibrational_entropy_J_per_K_mol_atoms": {"50 K": 3.3, "100 K": 10.0, "200 K": 22.1, "298 K": 30.9, "600 K": 47.5, "1000 K": 60.1}, "isochoric_heat_capacity_J_per_K_mol_atoms": {"50 K": 6.0, "100 K": 13.7, "200 K": 20.7, "298 K": 22.8, "600 K": 24.4, "1000 K": 24.7}, "isochoric_specific_heat_at_298_K_J_per_g_K": 0.402, "mean_on_site_force_constant_N_per_m": {"Mg": 98, "Mn": 75, "In": 126, "S": 117}, "rms_displacement_along_one_axis_at_298_K_Å": {"Mg": 0.107, "Mn": 0.121, "In": 0.107, "S": 0.101}, "rms_displacement_along_one_axis_at_0_K_Å": {"Mg": 0.058, "Mn": 0.052, "In": 0.041, "S": 0.052}, "rms_displacement_by_axis_at_298_K_Å": {"Mg": {"c": 0.106, "perpendicular to c": 0.108}, "Mn": {"c": 0.1, "perpendicular to c": 0.129}, "In": {"c": 0.111, "perpendicular to c": 0.105}, "S": {"c": 0.099, "perpendicular to c": 0.102}}}, "ground_state": {"method": "r²SCAN", "program": "dft", "energy_above_hull_meV_per_atom": 18, "magnetic_order": "antiferromagnetic"}, "notes_on_the_results": {"notes": ["No Born charges could be had, so the LO–TO splitting is left out near Γ, and the top of each band of modes may be too low. So may the highest frequency, and any gap between the bands may be too wide or not be real.", "The zone's boundary is listed only where a wave doubles the cell. The softest mode there has 74% of its kinetic energy on In and 25% on S, and moves the atoms mostly perpendicular to c. In moves furthest.", "The forces are those of its calculated antiferromagnetic order at 0 K.", "The remaining notes are on the crystal's structure and ground state.", "Without a U, the gap in r²SCAN of a compound with moments on an open d shell can be several times too narrow."]}, "run_times": {"this_property": ["r²SCAN single point, 210 runs (spin-polarised): from 41 s (28 atoms, 96 k-points) to 2.0 min (56 atoms, 48 k-points) on 16 vCPUs (AMD EPYC), summing to 4.7 h.", "PBEsol+U single point, 2 runs (28 atoms, 18 k-points, spin-polarised): 24 to 28 s each on 4 vCPUs (AMD EPYC).", "PBEsol+U single point, 2 runs (28 atoms, spin-polarised): 22 s (72 k-points) and 23 s (64 k-points) on 16 vCPUs (AMD EPYC).", "PBEsol+U search for the lowest filling of the orbitals (28 atoms, 4 k-points, spin-polarised, light settings): 19 s on 4 vCPUs (AMD EPYC).", "PBEsol+U relaxation (28 atoms, 36 k-points, spin-polarised, 5 steps): 37 s on 16 vCPUs (AMD EPYC).", "PBEsol+U single point with band energies, 2 runs (28 atoms, 72 k-points, spin-polarised): 29 s (bands at 5 k-points) and 88 s (bands at 96 k-points) on 16 vCPUs (AMD EPYC).", "phonopy, phonon spectrum and thermal properties from given force constants (14 atoms): 3 s on 4 vCPUs (AMD EPYC).", "phonopy, phonon density of states from given force constants (14 atoms): 2 s on 4 vCPUs (AMD EPYC).", "phonopy, phonon dispersion from given force constants (14 atoms): 2 s on 4 vCPUs (AMD EPYC).", "Together these used 75 vCPU-hours."]}}